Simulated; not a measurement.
{"formula": "Eu3P6O6N8", "space_group": "P-3", "property": "electric field gradients and quadrupole couplings", "method": {"name": "r²SCAN", "program": "dft", "known_error": "In our tests on 74 crystals, none a known magnet or with a U, 83 quadrupole couplings lay typically 10% from the measured ones, but small ones can be far off, and in four salts with nearly degenerate d orbitals Fe's Mössbauer splittings were mostly 1.6 to 3 times too large."}, "notes": ["The gradients are for atoms at rest. Vzz is the tensor's principal value of largest size. A coupling is the size of eQVzz/h, for the isotope's tabulated quadrupole moment Q (Stone, IAEA, INDC(NDS)-0833, 2021). A site's number counts its element's sites in the structure's order.", "Spin–orbit coupling is left out, which can move the gradients at and beside Eu. In our tests it moved some heavy elements' by next to nothing, and Bi's in Bi₂Se₃ by over half.", "We haven't compared a gradient at Eu with measurement, so the known error doesn't cover it.", "The gradients are those of the magnetic state, whose order, uneven filling of the orbitals or slight distortion can give a site a gradient or an asymmetry that the structure's symmetry forbids. Where it makes a site's atoms differ, the largest is given. An NQR line leaves out the hyperfine field of that order, which would split it.", "The remaining notes are on the crystal's structure and ground state.", "r²SCAN can make the volume of a compound of divalent Eu 5% too small.", "r²SCAN puts europium's filled 4f states too high, so the real gap may be much wider than r²SCAN's.", "r²SCAN can choose the wrong magnetic order, or give one to a crystal that really has none."], "caution": "The crystal's structure or ground state is in some doubt; see the notes after the results.", "structure": {"cell": {"a": 7.306, "c": 6.002}, "sites": [["Eu", "1a", 0, 0, 0], ["Eu", "2d", "1/3", "2/3", 0.1183], ["P", "6g", 0.1762, 0.3982, 0.6107], ["O", "6g", 0.0739, 0.365, 0.8401], ["N", "2d", "1/3", "2/3", 0.5791], ["N", "6g", 0.028, 0.3302, 0.393]], "relaxed_in": "r²SCAN", "starting_structure": "a guess, made by putting other elements into another crystal's structure, and relaxing or resizing it with learned potentials"}, "values": {"sites": {"Eu1": {"Vzz_1e21_V_per_m2": 21.8, "asymmetry": 0.0, "isotope": "151Eu", "quadrupole_coupling_size_MHz": 475, "highest_NQR_line_MHz": 142}, "Eu2": {"Vzz_1e21_V_per_m2": 1.23, "asymmetry": 0.0, "isotope": "151Eu", "quadrupole_coupling_size_MHz": 26.9, "highest_NQR_line_MHz": 8.07}, "P": {"Vzz_1e21_V_per_m2": 4.47, "asymmetry": 0.18}, "O": {"Vzz_1e21_V_per_m2": 8.14, "asymmetry": 0.13, "isotope": "17O", "quadrupole_coupling_size_MHz": 5.04, "highest_NQR_line_MHz": 1.51}, "N1": {"Vzz_1e21_V_per_m2": -6.8, "asymmetry": 0.0, "Vzz_axis": "along c", "isotope": "14N", "quadrupole_coupling_size_MHz": 3.36, "highest_NQR_line_MHz": 2.52}, "N2": {"Vzz_1e21_V_per_m2": 5.43, "asymmetry": 0.49, "Vzz_axis": "at 30° to its shortest bond (to P)", "isotope": "14N", "quadrupole_coupling_size_MHz": 2.68, "highest_NQR_line_MHz": 2.34}}}, "ground_state": {"method": "r²SCAN", "program": "dft", "energy_above_hull_meV_per_atom": 0, "magnetic_order": "ferromagnetic", "kind_of_order_is_decided_in_this_method": false}, "notes_on_the_results": {"notes": ["By Löwdin's projections, N1's p orbital along the axis of Vzz holds 1.70 electrons, and the two across it 1.39 each on average; N2's p orbital along the axis of Vzz holds 1.30 electrons, and the two across it 1.61 each on average. These counts move charge from anions to cations, so they compare only between sites with like neighbours, and to about 0.03 electron. They can explain a change of tens of percent in a gradient, but no smaller one.", "The remaining notes are on the crystal's structure and ground state.", "The magnetic order is undecided, since the lowest states are too close to rank with confidence.", "The gap depends on the order: in r²SCAN and on the same k-points, another state, with opposed spins and no net moment, has a gap that is 0.12 eV wider."]}, "run_times": {"this_property": ["r²SCAN single point with electric field gradients (23 atoms, 180 k-points, spin-polarised): 34 s on 16 vCPUs (Intel Xeon).", "r²SCAN single point (23 atoms, 180 k-points, spin-polarised): 21 s on 16 vCPUs (AMD EPYC).", "Together these used 15 vCPU-minutes."]}}